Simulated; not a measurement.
{"formula": "C12H12O3S", "space_group": "P-1", "property": "spin–orbit splittings at the band edges", "method": {"name": "r²SCAN with spin–orbit coupling", "program": "dft", "known_error": "In our tests on 11 semiconductors with no atom heavier than tellurium, r²SCAN's split-off energies were typically 5% under the measured ones (in Carrier and Wei, arXiv:cond-mat/0403409), while its gaps are usually too narrow, and its spin splittings have had only one test against measurement (Sakano et al., arXiv:1205.3005)."}, "notes": ["The bands, and so the gap, were made self-consistent with spin–orbit coupling, with no atom moved.", "The crystal has an inversion, which with time reversal keeps every level twofold, so no band's spins are split.", "Coordinates of k are in the reciprocal axes of the conventional cell.", "The remaining notes are on the crystal's structure and ground state.", "In a crystal of molecules, the gap in r²SCAN+rVV10 was typically 35 to 45% narrower than by G₀W₀ in our tests."], "values": {"r²SCAN_gap_without_the_coupling_eV": 3.34, "r²SCAN_gap_with_the_coupling_eV": 3.34, "valence_top_at": "zone-boundary point k = (0, 0.5, 0.5)", "conduction_bottom_at": "near k = (0.12, 0.5, 0.08)", "valence_spin_splitting_meV": 0, "valence_spin_splitting_coefficient_α_eV_Å": 0, "conduction_spin_splitting_meV": 0, "conduction_spin_splitting_coefficient_α_eV_Å": 0}, "structure": {"cell": {"a": 6.915, "b": 8.131, "c": 9.734, "alpha": 80.63, "beta": 85.13, "gamma": 85.72}, "sites": [["C", "2i", 0.1234, 0.2905, 0.4299], ["C", "2i", 0.1655, 0.2475, 0.1802], ["C", "2i", 0.1672, 0.1782, 0.321], ["C", "2i", 0.2052, 0.1423, 0.0803], ["C", "2i", 0.206, 0.0061, 0.3608], ["C", "2i", 0.2179, 0.163, 0.9301], ["C", "2i", 0.2447, 0.9712, 0.1244], ["C", "2i", 0.2439, 0.8987, 0.2626], ["C", "2i", 0.2654, 0.0082, 0.895], ["C", "2i", 0.2937, 0.3818, 0.4566], ["C", "2i", 0.3029, 0.9485, 0.7601], ["C", "2i", 0.3503, 0.4782, 0.842], ["H", "2i", 0.0066, 0.3842, 0.4021], ["H", "2i", 0.0768, 0.2179, 0.5307], ["H", "2i", 0.1293, 0.3801, 0.1497], ["H", "2i", 0.1816, 0.8797, 0.7387], ["H", "2i", 0.207, 0.9556, 0.471], ["H", "2i", 0.2698, 0.7654, 0.2934], ["H", "2i", 0.3234, 0.0543, 0.677], ["H", "2i", 0.3409, 0.5868, 0.7604], ["H", "2i", 0.3226, 0.5197, 0.9432], ["H", "2i", 0.4344, 0.8654, 0.7605], ["H", "2i", 0.4944, 0.4148, 0.8336], ["H", "2i", 0.4435, 0.6396, 0.4987], ["O", "2i", 0.28, 0.8894, 0.012], ["O", "2i", 0.2807, 0.5331, 0.4601], ["O", "2i", 0.4548, 0.2885, 0.4774], ["S", "2i", 0.1662, 0.3428, 0.8119]], "relaxed_in": "r²SCAN+rVV10", "starting_structure": "a measured one from the Crystallography Open Database"}, "ground_state": {"method": "r²SCAN+rVV10", "program": "dft", "energy_above_hull_meV_per_atom": 165, "magnetic_order": "none"}, "notes_on_the_results": {"notes": ["Without the coupling, neither edge is a threefold level that lies clear of the other bands, so no split-off energy is given.", "The remaining notes are on the crystal's structure and ground state.", "Its volume ends 5% smaller than in the measured structure from which it began. The calculation leaves out thermal and zero-point expansion."]}, "run_times": {"this_property": ["r²SCAN single point, 2 runs (56 atoms): 7 s (18 k-points) and 18 s (90 k-points) on 16 vCPUs (AMD EPYC).", "r²SCAN single point with band energies, 3 runs (56 atoms, 18 k-points): from 12 s (bands at 30 k-points) to 25 s (bands at 94 k-points) on 16 vCPUs, summing to 57 s.", "r²SCAN+SOC single point with band energies (56 atoms, 18 k-points, with a search for the band edges over many further k-points): 23 s on 16 vCPUs (AMD EPYC).", "Together these used 28 vCPU-minutes."]}}